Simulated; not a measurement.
{"formula": "Na2LiFeN2", "space_group": "Ibam", "property": "magnetic ground state among collinear orders", "method": {"name": "r²SCAN+rVV10", "program": "dft", "known_error": "On metals of V to Ni other than oxides and halides in our tests, it told rightly whether a magnet has a net moment or is an antiferromagnet in 82 of 96, made strong magnets' net moments 14% too large on average, and gave moments to 13 of 22 that have no magnetic order. Its competing phases and elements may have used any of our builds. Put on one zero, their energies agreed within 0.13 meV per atom in nine of ten, but about one magnetic run in fifty ended in another state."}, "notes": ["The moments are spins alone, and a site's is that within a sphere whose radius is about 0.4 of its atom's shortest bond.", "Plain r²SCAN's moments in the antiferromagnetic metals that we tested were about right where the measured ones are large, but 1 to 2 μB too high where those are about 2 μB or less. Plain r²SCAN also gives moments, small or large, to many metals that have no magnetic order.", "Without a U, r²SCAN+rVV10 may turn an insulating nitride with moments into a metal: in our tests HSE06 opened a gap of over 0.3 eV in 12 of 40 such metals."], "caution": "Some of these results are doubtful; see the notes after them.", "structure": {"cell": {"a": 4.887, "b": 16.429, "c": 4.708}, "sites": [["Na", "8j", 0.2557, 0.3577, 0], ["Li", "4a", 0, 0, 0.25], ["Fe", "4b", 0.5, 0, 0.25], ["N", "8j", 0.2255, 0.5579, 0]], "relaxed_in": "r²SCAN+rVV10", "starting_structure": "a calculated one from the Alexandria database"}, "values": {"magnetic_order": "antiferromagnetic", "kind_of_order_is_decided_in_this_method": true, "net_moment_μB_per_formula_unit": 0.0, "site_moments_μB": {"Fe": [2.37, -2.37]}, "list_of_orders": [{"order": "the ground state's order (spins opposed in all of the Fe–Fe pairs at 2.35 Å, all at 4.89 Å and half at 8.57 Å)", "energy_meV_per_magnetic_atom": -192}, {"order": "spins opposed in all of the Fe–Fe pairs at 2.35 Å, none at 4.89 Å and all at 8.57 Å", "energy_meV_per_magnetic_atom": -191}, {"order": "spins opposed in half of the Fe–Fe pairs at 2.35 Å, all at 4.89 Å and half at 8.57 Å", "energy_meV_per_magnetic_atom": -67}, {"order": "spins opposed in none of the Fe–Fe pairs at 2.35 Å, none at 4.89 Å and all at 8.57 Å (1.8 μB on Fe)", "energy_meV_per_magnetic_atom": -5.1}, {"order": "parallel spins (1.7 μB on Fe)", "energy_meV_per_magnetic_atom": 0}]}, "ground_state": {"method": "r²SCAN+rVV10", "program": "dft", "energy_above_hull_meV_per_atom": 53}, "notes_on_the_results": {"notes": ["By their coarse meshes of k-points, the list's energies can be several meV off.", "Spins are opposed in all of the Fe–Fe pairs at 2.35 Å.", "This is the lowest state found from 21 collinear starts. The list's distances and energies, per Fe, are from rougher runs with fewer k-points, on one structure close to the final one. With the two compared states relaxed and with the full k-points, this state lies 98 meV per Fe below parallel spins. The list leaves out further states, from +12.3 up."]}}